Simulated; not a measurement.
{"formula": "Ca2ZnO3", "space_group": "Cmc2_1", "property": "Raman spectrum", "method": {"name": "harmonic modes at Γ, from force constants, Born charges and Raman tensors by perturbation theory in r²SCAN, with Placzek's formula for a powder's areas at 532 nm and 300 K, off resonance", "program": "The DFT code, with our own scripts for the modes, their symmetries and their areas", "known_error": "In our tests on 40 insulators, half of 110 measured Raman lines were met within 1.4%, and nine in ten within 7%; the line of largest area was the one that is measured strongest in 8 of 10 crystals (whose spectra we took from memory), and no efficiency was set against a measured one."}, "notes": ["Strongest means of largest area. Widths aren't calculated, and a narrow line may stand taller.", "Only a few kinds of bond are examined in naming a mode's motion, so it may also stretch others.", "The remaining notes are on the crystal's structure and ground state.", "The gap in r²SCAN is typically 20 to 30% too narrow, by our tests."], "values": {"lines_allowed_by_symmetry": 33, "strongest_line_cm-1": 375, "strongest_line_percent_of_area": 37, "strongest_line_efficiency_1e-9_per_cm_per_sr": 44, "total_efficiency_1e-9_per_cm_per_sr": 120, "lines": [{"frequency_cm-1": 127, "symmetry": "A2", "area_percent_of_strongest": 8, "kinetic_energy_and_motion": "Zn 47%, Ca 36%, O 17%"}, {"frequency_cm-1": 140, "symmetry": "B2", "area_percent_of_strongest": "<1", "kinetic_energy_and_motion": "Ca 47%, Zn 33%, O 20%"}, {"frequency_cm-1": 153, "symmetry": "A1", "area_percent_of_strongest": 17, "kinetic_energy_and_motion": "Zn 53%, Ca 32%, O 15%"}, {"frequency_cm-1": 157, "symmetry": "A2", "area_percent_of_strongest": 2, "kinetic_energy_and_motion": "Ca 47%, Zn 33%, O 20%"}, {"frequency_cm-1": 165, "symmetry": "B2", "area_percent_of_strongest": 3, "kinetic_energy_and_motion": "Zn 88%"}, {"frequency_cm-1": 175, "symmetry": "A1", "area_percent_of_strongest": 12, "kinetic_energy_and_motion": "Zn 59%, Ca 35%"}, {"frequency_cm-1": 201, "symmetry": "B1", "area_percent_of_strongest": "<1", "kinetic_energy_and_motion": "Ca 84%"}, {"frequency_cm-1": 201, "symmetry": "A2", "area_percent_of_strongest": "<1", "kinetic_energy_and_motion": "Ca 89%"}, {"frequency_cm-1": 215, "symmetry": "B1", "area_percent_of_strongest": "<1", "kinetic_energy_and_motion": "Zn 54%, Ca 36%"}, {"frequency_cm-1": 239, "symmetry": "A2", "area_percent_of_strongest": 5, "kinetic_energy_and_motion": "Ca 77%"}, {"frequency_cm-1": 256, "symmetry": "A1", "area_percent_of_strongest": 16, "kinetic_energy_and_motion": "O 41%, Ca 30%, Zn 29%"}, {"frequency_cm-1": 262, "symmetry": "B2", "area_percent_of_strongest": "<1", "kinetic_energy_and_motion": "Ca 82%"}, {"frequency_cm-1": 268, "symmetry": "A1", "area_percent_of_strongest": 4, "kinetic_energy_and_motion": "Ca 46%, O 38%, Zn 16%"}, {"frequency_cm-1": 275, "symmetry": "B1", "area_percent_of_strongest": 1, "kinetic_energy_and_motion": "Ca 87%"}, {"frequency_cm-1": 287, "symmetry": "B2", "area_percent_of_strongest": "<1", "kinetic_energy_and_motion": "Ca 75%, Zn 20%"}, {"frequency_cm-1": 301, "symmetry": "A1", "area_percent_of_strongest": 3, "kinetic_energy_and_motion": "Ca 86%"}, {"frequency_cm-1": 311, "symmetry": "B1", "area_percent_of_strongest": "<1", "kinetic_energy_and_motion": "O 88%"}, {"frequency_cm-1": 315, "symmetry": "A2", "area_percent_of_strongest": 1, "kinetic_energy_and_motion": "O 89%"}, {"frequency_cm-1": 333, "symmetry": "A1", "area_percent_of_strongest": 7, "kinetic_energy_and_motion": "O 87%"}, {"frequency_cm-1": 333, "symmetry": "B2", "area_percent_of_strongest": "<1", "kinetic_energy_and_motion": "O 95%"}, {"frequency_cm-1": 362, "symmetry": "B2", "area_percent_of_strongest": "<1", "kinetic_energy_and_motion": "O 73%, Ca 27%"}, {"frequency_cm-1": 375, "symmetry": "A1", "area_percent_of_strongest": 100, "kinetic_energy_and_motion": "O 88%"}, {"frequency_cm-1": 378, "symmetry": "B1", "area_percent_of_strongest": 2, "kinetic_energy_and_motion": "O 77%, Ca 22%"}, {"frequency_cm-1": 380, "symmetry": "A2", "area_percent_of_strongest": 56, "kinetic_energy_and_motion": "O 79%, Ca 21%"}, {"frequency_cm-1": 386, "symmetry": "A2", "area_percent_of_strongest": "<1", "kinetic_energy_and_motion": "O 92%; stretches Zn–O"}, {"frequency_cm-1": 417, "symmetry": "B2", "area_percent_of_strongest": "<1", "kinetic_energy_and_motion": "O 93%; stretches Zn–O"}, {"frequency_cm-1": 420, "symmetry": "B1", "area_percent_of_strongest": "<1", "kinetic_energy_and_motion": "O 93%; stretches Zn–O"}, {"frequency_cm-1": 427, "symmetry": "B2", "area_percent_of_strongest": "<1", "kinetic_energy_and_motion": "O 84%; stretches Zn–O"}, {"frequency_cm-1": 448, "symmetry": "A2", "area_percent_of_strongest": 20, "kinetic_energy_and_motion": "O 84%, Ca 16%"}, {"frequency_cm-1": 464, "symmetry": "B1", "area_percent_of_strongest": 1, "kinetic_energy_and_motion": "O 86%"}, {"frequency_cm-1": 465, "symmetry": "A1", "area_percent_of_strongest": 9, "kinetic_energy_and_motion": "O 95%; stretches Zn–O"}, {"frequency_cm-1": 543, "symmetry": "A1", "area_percent_of_strongest": 1, "kinetic_energy_and_motion": "O 92%; stretches Zn–O"}, {"frequency_cm-1": 544, "symmetry": "B2", "area_percent_of_strongest": "<1", "kinetic_energy_and_motion": "O 96%; stretches Zn–O"}], "optical_modes_by_where_symmetry_allows_them": {"Raman": "8A2", "Raman and infrared": "9A1 + 7B1 + 9B2"}, "mean_electronic_permittivity": 3.41}, "structure": {"cell": {"a": 11.246, "b": 6.483, "c": 4.83}, "sites": [["Ca", "8b", 0.1601, 0.1772, 0], ["Zn", "4a", 0, 0.3382, 0.4701], ["O", "4a", 0, 0.3683, 0.051], ["O", "8b", 0.1536, 0.1766, 0.5095]], "relaxed_in": "r²SCAN", "starting_structure": "a calculated one from the Alexandria database"}, "ground_state": {"method": "r²SCAN", "program": "dft", "energy_above_hull_meV_per_atom": 100, "magnetic_order": "none"}, "notes_on_the_results": {"notes": ["In the vibration at 375 cm⁻¹, with the largest move of an atom taken as 0.1 Å, the first-order changes of length include −0.10 to +0.11 Å for Ca–O (2.20 to 2.46 Å long, and changing most at 2.30).", "For the three strongest lines, the sites with at least 15% of the kinetic energy are: O2 (88%) in the A1 line at 375 cm⁻¹; O2 (74%) and Ca (21%) in the A2 line at 380 cm⁻¹; O1 (73%) and Ca (16%) in the A2 line at 448 cm⁻¹. An element's sites are numbered in the structure's order.", "Polar modes are given at their transverse frequencies, with only the Raman area that is scattered within about 15 cm⁻¹ of those. Their longitudinal and oblique waves scatter at other frequencies, up to 610 cm⁻¹, and are left out of the lines, the total and the shares.", "A separate calculation of its harmonic spectrum, by frozen waves, found no imaginary mode at its own wavevectors."]}, "run_times": {"this_property": ["r²SCAN DFPT Γ-point phonons, permittivity and Born charges with their ground state (12 atoms, 48 k-points, further k-points of its own for the field's response): 32 s on 16 vCPUs (AMD EPYC).", "r²SCAN DFPT Raman tensors and χ⁽²⁾ with their ground state (12 atoms, 36 k-points, 80-point k-mesh for the density and further k-points of its own for the field's response): 45 s on 16 vCPUs (AMD EPYC).", "Together these used 21 vCPU-minutes."]}}